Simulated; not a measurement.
{"formula": "MgMnAs2O7", "space_group": "P2_1/c", "property": "band gap", "method": {"name": "HSE06, without phonons or spin–orbit coupling", "program": "dft", "known_error": "In our tests on eight chalcogenides of divalent manganese, HSE06 missed the measured gap by 0.3 eV on average, and was about 1 eV too narrow in the one oxide."}, "notes": ["Excitations within a partly filled d shell can absorb light far below this gap.", "Coordinates of k are in the reciprocal axes of the conventional cell.", "The remaining notes are on the crystal's structure and ground state.", "r²SCAN+U can choose the wrong magnetic order, or give one to a crystal that really has none."], "values": {"band_gap_eV": 3.65, "gap_type": "indirect, but nearly direct", "valence_top_at": "zone-boundary point k = (0.5, 0, 0)", "conduction_bottom_at": "Γ", "least_direct_gap_eV": 3.67, "least_direct_gap_at": "Γ", "sizes_of_the_largest_moments_within_atomic_spheres_μB": {"Mn": 4.22}}, "structure": {"cell": {"a": 7.269, "b": 8.67, "c": 9.561, "beta": 116.77}, "sites": [["Mg", "4e", 0.2413, 0.0632, 0.122], ["Mn", "4e", 0.2587, 0.0556, 0.6253], ["As", "4e", 0.0225, 0.7387, 0.7151], ["As", "4e", 0.4793, 0.7449, 0.0393], ["O", "4e", 0.0048, 0.5814, 0.6087], ["O", "4e", 0.0354, 0.5985, 0.126], ["O", "4e", 0.1462, 0.2472, 0.71], ["O", "4e", 0.2486, 0.6964, 0.8807], ["O", "4e", 0.3561, 0.2461, 0.0393], ["O", "4e", 0.4571, 0.5921, 0.6226], ["O", "4e", 0.4933, 0.0876, 0.3507]], "relaxed_in": "r²SCAN+U (U = 1.7 eV on Mn)", "starting_structure": "a calculated one from the Alexandria database"}, "ground_state": {"method": "r²SCAN+U", "program": "dft", "energy_above_hull_meV_per_atom": 0, "band_gap_eV": 2.58, "magnetic_order": "antiferromagnetic"}, "run_times": {"this_property": ["HSE06 single point with band energies (44 atoms, 20 k-points, bands at 7 k-points, spin-polarised): 96 s on 32 vCPUs (AMD EPYC)."]}}